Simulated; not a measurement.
{"formula": "BeSiN2", "space_group": "I-42d", "property": "second-order optical susceptibility", "method": {"name": "r²SCAN perturbation theory to third order, for the electrons at low frequency with the ions held", "program": "The DFT code, with our own scripts for the figures over directions", "known_error": "In our tests on 17 crystals with gaps over 1.5 eV in r²SCAN, a main entry was typically 15% from the one measured with infrared light and at worst 3 times it, in NaNO₂, and small entries were far rougher."}, "notes": ["The response has local fields but no excitons, and keeps r²SCAN's own gap, which is about 4.2 eV on its k-mesh, though a mesh can miss the band edges.", "d is half of χ⁽²⁾, in Voigt's notation with x, y and z along a, b and c. Symmetry, and Kleinman's at low frequency, gives the entries that aren't listed, and all change sign in the inverted crystal.", "A powder's d is Kurtz and Perry's root mean square over orientations, which ignores phase matching. The largest d is a size, without its sign.", "Miller's ratio is the powder's d over the cube of the mean linear susceptibility.", "A direction in square brackets is a lattice vector's.", "The remaining notes are on the crystal's structure and ground state.", "The gap in r²SCAN is typically 20 to 30% too narrow, by our tests."], "structure": {"cell": {"a": 4.051, "c": 8.116}, "sites": [["Be", "4a", 0, 0, 0], ["Si", "4b", 0, 0, 0.5], ["N", "8d", 0.2558, 0.25, 0.125]], "relaxed_in": "r²SCAN", "starting_structure": "a calculated one from the Alexandria database"}, "values": {"powder_d_pm_per_V": 1.31, "largest_d_with_pump_and_harmonic_polarised_alike_pm_per_V": 1.8, "light_polarised_for_that_d": "along [221]", "d_pm_per_V": {"d14": 1.55}, "refractive_indices_for_light_polarised": {"across c": 2.068, "along c": 2.076}, "miller_ratio_pm_per_V": 0.037}, "ground_state": {"method": "r²SCAN", "program": "dft", "energy_above_hull_meV_per_atom": 0, "magnetic_order": "none"}, "run_times": {"this_property": ["r²SCAN DFPT Raman tensors and χ⁽²⁾ with their ground state (8 atoms, 4×4×4 k-mesh, 7×7×7 k-mesh for the density and further k-points of its own for the field's response): 15 s on 16 vCPUs (AMD EPYC)."]}}